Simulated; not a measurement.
{"formula": "Ge5Te4Se", "space_group": "C2/m", "property": "orbital make-up of the electronic states", "method": {"name": "r²SCAN+rVV10, with Löwdin's projections of the states", "program": "our DFT code", "known_error": "In our tests on 61 crystals, our DFT code and VASP agreed within 0.05 eV on a centre and 1 point on a share nine times in ten, but another choice of orbitals often changes a share by 10 to 60% of itself, and typically moves a centre by 0.1 eV, or by 0.3 for an early metal's d and 0.7 for a metal's p."}, "notes": ["Our DFT code projects the states on free atoms' orbitals, made orthogonal by Löwdin's method, and our own script averages over energy, so counts and shares are approximate.", "A shell's centre is the mean energy of the middle 80% of its filled states, over all its element's atoms, and its marks are the means around their 10% and 90% points. Its count includes its share of the bonds, so a formally empty shell has one too.", "Energies are from the valence-band top, and states are counted down to −17 eV. A shell may have gaps between its marks, so its centre is a mean and needn't be a level. Weight in a distant band can pull a mark far out, and the centre too.", "The shares of the highest filled and the lowest empty state are means over any states that are degenerate with them. Those within 0.3 eV can differ, since a flatter band nearby can outweigh that state.", "The rest of the states lies in shells that aren't named, such as most elements' outer s, or in no orbital, as between the atoms.", "These states are calculated without spin–orbit coupling, which would split Se 4p and Te 5p, and could mix or swap the make-up of the band edges.", "The remaining notes are on the crystal's structure and ground state.", "With spin–orbit coupling a gap in r²SCAN+rVV10 is usually too narrow, so it needn't be nearer the real one than the gap without."], "caution": "The crystal's structure or ground state is in some doubt; see the notes after the results.", "values": {"filled_shells": {"Ge 4s": {"electrons_per_atom": 1.9, "centre_eV": -7.75, "lower_mark_eV": -11.3, "upper_mark_eV": -1.7}, "Ge 4p": {"electrons_per_atom": 2.1, "centre_eV": null, "lower_mark_eV": null, "upper_mark_eV": -1.6}, "Te 5s": {"electrons_per_atom": 1.8, "centre_eV": -11.74, "lower_mark_eV": -13.2, "upper_mark_eV": -6.8}, "Te 5p": {"electrons_per_atom": 4.1, "centre_eV": -3.43, "lower_mark_eV": -7.8, "upper_mark_eV": -1.1}, "Se 4p": {"electrons_per_atom": 4.3, "centre_eV": -3.6, "lower_mark_eV": -7.4, "upper_mark_eV": -1.4}}, "shares_within_0.3_eV_of_the_valence_band_top_percent": {"Te 5p": 48, "Ge 4s": 27, "Ge 4p": 15, "Se 4p": 6, "Te 5s": 2, "the rest": 3}, "shares_within_0.3_eV_of_the_conduction_band_bottom_percent": {"Ge 4p": 88, "Te 5p": 4, "Te 5s": 2, "Se 4p": 1, "Ge 4s": 1, "the rest": 4}, "shares_of_the_highest_filled_state_percent": {"Te 5p": 52, "Ge 4s": 36, "Se 4p": 6, "Ge 4p": 2, "Te 5s": 1, "the rest": 3}, "shares_of_the_lowest_empty_state_percent": {"Ge 4p": 97, "the rest": 3}}, "structure": {"cell": {"a": 13.752, "b": 4.152, "c": 10.154, "beta": 119.47}, "sites": [["Ge", "2a", 0, 0, 0], ["Ge", "4i", 0.1961, 0, 0.7915], ["Ge", "4i", 0.4053, 0, 0.5943], ["Te", "4i", 0.1962, 0, 0.3038], ["Te", "4i", 0.3963, 0, 0.0964], ["Se", "2c", 0, 0, 0.5]], "relaxed_in": "r²SCAN+rVV10", "starting_structure": "a calculated one from the Alexandria database"}, "ground_state": {"method": "r²SCAN+rVV10", "program": "our DFT code", "energy_above_hull_meV_per_atom": 61, "magnetic_order": "none"}, "notes_on_the_results": {"notes": ["Part of Ge 4p lies far down, among the s bands, which pull its lower mark down to −11.4 eV, and can pull its centre too, which comes out at −4.38 eV, so neither is given as a value.", "The remaining notes are on the crystal's structure and ground state.", "In r²SCAN+rVV10, a gap as narrow as this crystal's is often half the real one, or less."]}, "run_times": {"this_property": ["Our DFT code, r²SCAN+rVV10 single point with density of states (10 atoms, 8×8×8 k-mesh, 15×15×15 k-mesh for the density of states): 92 s on 16 vCPUs (AMD EPYC)."]}}